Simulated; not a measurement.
{"formula": "NiTeF6", "space_group": "R-3", "property": "orbital make-up of the electronic states", "method": {"name": "r²SCAN+U (U = 2.4 eV on Ni), with Löwdin's projections of the states", "program": "our DFT code", "known_error": "In our tests on eleven compounds of Cr to Ni, VASP's U, which acts on other orbitals than our DFT code's, gave the d states 1 to 9 points more of the valence edge, in one made the lowest empty state another band's, and moved the d states' centre up by up to 0.4 eV and the anion's p down by up to 0.6 in the five where those were compared, while another choice of orbitals often changes a share by 10 to 60% of itself."}, "notes": ["Our DFT code projects the states on free atoms' orbitals, made orthogonal by Löwdin's method, and our own script averages over energy, so counts and shares are approximate.", "A shell's centre is the mean energy of the middle 80% of its filled states, over all its element's atoms, and its marks are the means around their 10% and 90% points. Its count includes its share of the bonds, so a formally empty shell has one too.", "What a shell has below the lowest energy that is counted, as in the 2s bands of N, O and F, is left out, so its count can be short.", "Energies are from the valence-band top, and states are counted down to −12 eV, or −17 for Te 5s. A shell may have gaps between its marks, so its centre is a mean and needn't be a level. Weight in a distant band can pull a mark far out, and the centre too.", "The U lowers the filled states of the shell that it acts on and raises the empty ones, so these figures depend on its size.", "The shares of the highest filled and the lowest empty state are means over any states that are degenerate with them. Those within 0.3 eV can differ, since a flatter band nearby can outweigh that state.", "The rest of the states lies in shells that aren't named, such as most elements' outer s, or in no orbital, as between the atoms. Most metals' empty p shells aren't projected on, so their neighbours' counts and shares take in part of that weight.", "These states are calculated without spin–orbit coupling, which would split Te 5p.", "The remaining notes are on the crystal's structure and ground state.", "In our tests on five chlorides and bromides, the gap in r²SCAN with a U was up to 1.5 eV too narrow. We have tested no fluoride, whose gap may be several eV too narrow.", "r²SCAN+U can choose the wrong magnetic order, or give one to a crystal that really has none."], "structure": {"cell": {"a": 5.211, "c": 14.27}, "sites": [["Ni", "3a", 0, 0, 0], ["Te", "3b", 0, 0, 0.5], ["F", "18f", 0.0086, 0.3691, 0.7487]], "relaxed_in": "r²SCAN+U (U = 2.4 eV on Ni)", "starting_structure": "a calculated one from the Alexandria database"}, "values": {"filled_shells": {"Ni 3d": {"electrons_per_atom": 8.1, "centre_eV": -2.59, "lower_mark_eV": -5.5, "upper_mark_eV": -1.4}, "Te 5s": {"electrons_per_atom": 1.8, "centre_eV": -8.07, "lower_mark_eV": -11.4, "upper_mark_eV": -0.2}, "Te 5p": {"electrons_per_atom": 1.3, "centre_eV": -6.37, "lower_mark_eV": -7.0, "upper_mark_eV": -4.0}, "F 2p": {"electrons_per_atom": 5.6, "centre_eV": -4.07, "lower_mark_eV": -6.5, "upper_mark_eV": -2.3}}, "shares_within_0.3_eV_of_the_valence_band_top_percent": {"F 2p": 60, "Te 5s": 25, "Ni 3d": 12, "the rest": 2}, "shares_within_0.3_eV_of_the_conduction_band_bottom_percent": {"Ni 3d": 68, "Te 5p": 19, "F 2p": 8, "the rest": 5}, "shares_of_the_highest_filled_state_percent": {"F 2p": 63, "Te 5s": 26, "Ni 3d": 9, "Te 5p": 1, "the rest": 2}, "shares_of_the_lowest_empty_state_percent": {"Ni 3d": 60, "Te 5p": 25, "F 2p": 7, "the rest": 7}}, "ground_state": {"method": "r²SCAN+U", "program": "our DFT code", "energy_above_hull_meV_per_atom": 108, "magnetic_order": "antiferromagnetic"}, "run_times": {"this_property": ["Our DFT code, r²SCAN+U single point with density of states (16 atoms, 108 k-points, 1,008-point k-mesh for the density of states, spin-polarised): 61 s on 16 vCPUs (AMD EPYC)."]}}